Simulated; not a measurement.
{"formula": "CaAg2GeF8", "space_group": "P2/m", "property": "refractive index and optical absorption", "method": {"name": "r²SCAN by independent particles, moved to HSE06's gap, without excitons, local fields, phonons or spin–orbit coupling", "program": "dft", "known_error": "In our tests on 54 crystals with direct gaps over 1.2 eV, it missed the refractive index measured below the gap by 3% on average, while Abbe numbers were about a quarter too high, and absorption near the edge was often only half the measured."}, "notes": ["The onsets share the error of HSE06's gap. In our tests on 80 compounds of Cu or Ag, HSE06 missed the measured gap by 0.35 eV on average, and was usually too narrow.", "The remaining notes are on the crystal's structure and ground state.", "r²SCAN puts Cu's and Ag's filled d levels too high, so such a compound's gap is typically 1 to 2 eV too narrow, and can close."], "structure": {"cell": {"a": 4.639, "b": 6.728, "c": 5.682, "beta": 93.51}, "sites": [["Ag", "2i", 0, 0.2645, 0], ["Ca", "1g", 0.5, 0, 0.5], ["Ge", "1h", 0.5, 0.5, 0.5], ["F", "2m", 0.119, 0, 0.2562], ["F", "2n", 0.1779, 0.5, 0.312], ["F", "4o", 0.3626, 0.3023, 0.6807]], "relaxed_in": "r²SCAN", "starting_structure": "a calculated one from the Alexandria database"}, "values": {"refractive_index_at_long_wavelengths": 1.52, "electronic_permittivity": 2.31, "refractive_index_at_589_nm": 1.53, "refractive_index_at_589_nm_by_polarisation": {"at 36° from a": 1.52, "at 39° from c": 1.54, "along b": 1.54}, "birefringence_at_long_wavelengths": 0.027, "birefringence_at_589_nm": 0.028, "abbe_number": 56, "onset_of_direct_absorption_at_1_per_μm_eV": 4.5, "onset_above_band_gap_eV": 0.82, "onset_of_direct_absorption_at_10_per_μm_eV": 6.91, "direct_absorption_at_589_nm_per_μm": 0, "efficiency_of_an_ideal_solar_cell_0.5_μm_thick_by_direct_absorption_percent": 0.0}, "ground_state": {"method": "r²SCAN", "program": "dft", "energy_above_hull_meV_per_atom": 81, "magnetic_order": "none"}, "notes_on_the_results": {"notes": ["Every transition is moved up by 1.51 eV, which makes the least direct gap 3.70 eV, as in HSE06. The band gap in HSE06 is 3.68 eV, and without phonons nothing is absorbed between the two.", "The transition across r²SCAN's least direct gap, at Γ, is forbidden or nearly so: its Kane energy 2|p|²/m is under 0.01 eV. No transition at that point up to 3.0 eV higher has a mean Kane energy of 1 eV.", "Direct absorption that is under 1 per μm, but can still matter in a thick piece, begins at the least direct gap of 3.70 eV.", "Some polarisation reaches 1 per μm at 4.25 eV, and at 4.76 eV all of them do, a spread of 0.50 eV. The first polarisation lies at 34° from c and the last at 19° from a, 78° apart.", "Up to 11 eV, the mean ε₂, smoothed, has peaks of 1.3 at 8.9 eV and 1.3 at 9.9 eV."]}, "run_times": {"this_property": ["HSE06 single point with band energies (12 atoms, 60 k-points, bands at 7 k-points): 28 s on 16 vCPUs (AMD EPYC).", "r²SCAN single point with independent-particle optics, 2 runs (12 atoms, 90 k-points): 20 s (1 k-point for the optics, 23 empty bands) and 4.0 min (43 empty bands) on 4 vCPUs (AMD EPYC).", "Together these used 25 vCPU-minutes."]}}